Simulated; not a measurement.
{"formula": "CaHf4(PO4)6", "space_group": "R-3", "property": "refractive index and optical absorption", "method": {"name": "r²SCAN by independent particles, moved to HSE06's gap, without excitons, local fields, phonons or spin–orbit coupling", "program": "dft", "known_error": "In our tests on 54 crystals with direct gaps over 1.2 eV, it missed the refractive index measured below the gap by 3% on average, while Abbe numbers were about a quarter too high, and absorption near the edge was often only half the measured."}, "notes": ["The onsets share the error of HSE06's gap. In our tests on 19 crystals other than halides to which it gave over 6 eV, HSE06 missed the measured gap, mostly an edge of absorption, by 0.65 eV on average, and was usually too narrow.", "Coordinates of k are in the reciprocal axes of the conventional cell.", "The remaining notes are on the crystal's structure and ground state.", "The gap in r²SCAN is typically 20 to 30% too narrow, by our tests."], "structure": {"cell": {"a": 8.798, "c": 22.595}, "sites": [["Ca", "3a", 0, 0, 0], ["Hf", "6c", 0, 0, 0.1482], ["Hf", "6c", 0, 0, 0.3602], ["P", "18f", 0.0096, 0.2923, 0.7474], ["O", "18f", 0.0064, 0.1958, 0.8043], ["O", "18f", 0.0097, 0.8282, 0.9162], ["O", "18f", 0.0438, 0.2131, 0.4088], ["O", "18f", 0.0456, 0.2099, 0.6938]], "relaxed_in": "r²SCAN", "starting_structure": "a guess, made by putting other elements into another crystal's structure, and relaxing or resizing it with learned potentials"}, "values": {"refractive_index_at_long_wavelengths": 1.64, "electronic_permittivity": 2.69, "refractive_index_at_589_nm": 1.65, "refractive_index_at_589_nm_by_polarisation": {"across c": 1.65, "along c": 1.66}, "birefringence_at_long_wavelengths": 0.009, "birefringence_at_589_nm": 0.009, "abbe_number": 60, "onset_of_direct_absorption_at_1_per_μm_eV": 6.97, "onset_above_band_gap_eV": 0.11, "onset_of_direct_absorption_at_10_per_μm_eV": 7.44, "direct_absorption_at_589_nm_per_μm": 0, "efficiency_of_an_ideal_solar_cell_0.5_μm_thick_by_direct_absorption_percent": 0.0}, "ground_state": {"method": "r²SCAN", "program": "dft", "energy_above_hull_meV_per_atom": 0, "magnetic_order": "none"}, "notes_on_the_results": {"notes": ["Every transition is moved up by 1.27 eV, which makes the least direct gap 6.87 eV, as in HSE06. That is also its band gap, to within 0.02 eV.", "The transition across r²SCAN's least direct gap, at the zone-boundary point k = (0, 0, 1.5), is forbidden or nearly so: its Kane energy 2|p|²/m is under 0.01 eV. The first transition at that point whose mean Kane energy is 1 eV or more lies 1.11 eV higher.", "The polarisations' onsets lie close together: their spread, from where one reaches 1 per μm to where all do, is 0.01 eV.", "Up to 14 eV, the mean ε₂, smoothed by 0.1 eV, has peaks of 3.5 at 8.2 eV, 2.1 at 9.6 eV, 1.8 at 10.6 eV and 3.2 at 12.7 eV."]}, "run_times": {"this_property": ["HSE06 single point with band energies (35 atoms, 16 k-points, bands at 2 k-points): 47 s on 16 vCPUs (AMD EPYC).", "r²SCAN single point with independent-particle optics, 2 runs (35 atoms, 50 k-points): 19 s (1 k-point for the optics, 98 empty bands) and 5.1 min (139 empty bands, k·p interpolation between the k-points) on 16 vCPUs (AMD EPYC).", "Together these used 99 vCPU-minutes."]}}